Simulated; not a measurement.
{"reaction": "[Pb(C₆H₄O₂)(H₂O)₂] ⇌ [Pb(C₆H₄O₂)(OH)]⁻ + H₂O + H⁺", "what": "Loss of a proton from Pb(II) with 1 × catecholate, at a net charge of 0", "ligand": {"name": "catecholate", "as_a_neutral_molecule": "C₆H₆O₂", "SMILES_without_its_movable_protons,_and_with_its_donors_numbered": "[O-:1]c1ccccc1[O-:2]"}, "about": "An equilibrium in water at 25 °C and infinite dilution, of the sort that decides what wet etches, cleans and polishes dissolve and keep in solution. A complex here has one central atom, and is given in its lowest form found, with whatever number of bound waters that has. Ions and ligands are crossed to fill series, so many of these species would really precipitate, polymerise or react further, or form too slowly to be seen, and none of that is considered.", "series": ["Loss of a proton from M(II) with 1 × catecholate, at a net charge of 0", "Loss of a proton from Pb(II) with 1 × L, at a net charge of 0", "Loss of a proton from Pb(II) with n × catecholate, at a net charge of +2 − 2n", "Loss of a proton from Pb(II) with 1 × catecholate, at a net charge of q"], "method": {"solvent": "There are two models of the water, both inside a continuum. The fuller one gives each solute 12 explicit outer waters, beyond any that are bound to its centre. The other has no outer waters. The continuum has no hydrogen bonds, and hydrates small or highly charged ions too weakly, so without outer waters a reaction that neutralises charge is often too favourable by many powers of ten.", "structures": "The learned potential OrbMol-v2, with a cheap continuum and corrections from DFT, searched the number of bound waters, the donors, the protons' places, the shape and the conformation. The lowest forms were then relaxed in B3LYP-D4 by PySCF, in C-PCM water with SMD's radii, with def2-SVP on H to F, def2-TZVP on heavier atoms (less the main groups' f functions), and diffuse functions on N, chalcogens and halogens. They were ranked by their free energy in ωB97M-V, the main method, less 8 kJ/mol for each bound water, which is our estimate of its gain from outer waters. The lowest was given outer waters, as were any close second and any likely form with one or two more bound waters, which may last only among outer ones. The lowest of those was then taken, by that method and the potential's vibrations, or by DFT's own where those were in doubt. It's used in every method. The model with no outer waters uses the form from which that cluster was begun, which needn't be its own lowest. Except under its clusters, a species is described below as it is with no outer waters.", "outer_waters": "The learned potential searched about 250 arrangements of the outer waters on that form, and B3LYP-D4 relaxed the whole of the likeliest cluster in which the solute keeps its protons and ligands. Its vibrations are from one-sided differences of DFT's forces, less the potential's estimate of their anharmonic error. A solute X has the chemical potential of X(H₂O)₁₂, less that of (H₂O)₁₂ at a twelfth of the liquid's concentration. One minimum so stands for the liquid's many arrangements. Bound waters may come off as it relaxes, which leaves more than 12 outer ones, and those further ones are subtracted at water's own chemical potential. The solute's conformation isn't searched again among the waters, so it may keep an inner hydrogen bond that they would really open. A free ligand, or an ion with only water's ligands, usually has the mean of two or three independent searches. Any CCSD(T) value with outer waters is ωB97M-V's, plus what CCSD(T) changes in the reaction without them, in which each proton is for this counted as H₃O⁺ less H₂O. There is none if a species has another form among the waters.", "free_energies": "All methods share the terms for nuclear motion: a rigid rotor with B3LYP-D4's unscaled harmonic vibrations, from differences of its forces, with Grimme's free-rotor entropy for modes under about 100 cm⁻¹. Small imaginary wavenumbers, which waters' nearly free turns often give, count as real. The terms include the spin's multiplicity and the symmetry number, which for a complex and its clusters is that of its donors on the nearest ideal polyhedron, halved if it's chiral and its ligand isn't. A linear complex has the whole molecule's, if that is larger. Other forms, conformers and orbital degeneracy aren't counted. Solutes are at 1 mol/L, and water is the pure liquid.", "energies": "Final energies are single points by PySCF, in the def2-TZVPD basis with density fitting, in SMD's continuum of water at 25 °C, with SMD18's radii for Br and I and at least 2 Å for each metal. Elements past Kr have def2's scalar-relativistic core potentials, and there is no other relativity, no spin–orbit coupling and no counterpoise correction. The second continuum is C-PCM, with 1.2 times the van der Waals radii (1.32 Å for H, and at least 2.4 Å for metals) and no surface tensions. The values in a vacuum are on the same structures. There most ions with two or more negative charges don't bind their last electrons, which only the basis holds in. CCSD(T) is a composite estimate of its basis limit in a vacuum, with ωB97M-V's solvation energy added: Hartree–Fock in quadruple zeta, MP2's correlation extrapolated from triple and quadruple zeta (both by PySCF), and Psi4's DLPNO-CCSD(T) less its local MP2 in triple zeta, with its normal cut-offs, but for a tight one on pairs and looser ones on triples. The bases are jun-cc-pV(n+d)Z for H, B to F and Al to Cl, cc-pwCVnZ for the d block, and aug-cc-pwCVnZ less its highest diffuse shell for the heavier p block, with core potentials from Cu on. The d block's outer cores and the heavier p block's d shells are correlated, and other cores are frozen. On 14 small reactions of ours, the local approximation was 0.014 eV (0.6% of their mean size) from canonical CCSD(T) on average, and at most 0.04 eV (3%), and bound every complex a little too weakly.", "water": "With outer waters, a water molecule's chemical potential is the step from (H₂O)₁₂ to (H₂O)₁₃, by the means of about 16 searches of each. Without them, it's that of one molecule in the continuum, at 55.34 mol/L.", "protons": "With outer waters, the proton's chemical potential is calculated, as the step from (H₂O)₁₂ to H⁺(H₂O)₁₂. Without them it isn't calculated: its hydration free energy is −1112.5 kJ/mol, which Tissandier and colleagues derived from measurements (as given by Kelly, Cramer and Truhlar, J. Phys. Chem. B 111, 408).", "properties": "Charges, spins and Wiberg's bond orders are of ωB97M-V's orbitals in SMD, in intrinsic atomic orbitals that are built on the free atoms' Hartree–Fock orbitals. The frontier levels are that calculation's too, where the lowest empty one is often a diffuse state, and the dipole is about the centre of mass.", "tests": "Of 464 species that were searched again with twice the starts, 13 came out over 14 kJ/mol lower with outer waters, which is 2.5 powers of ten in a constant, and 13 as much higher. The largest fall was 25 kJ/mol. Of 925 searches of outer waters on ions that had several, 1 ended over 25 kJ/mol above their middle one, or the lower of two. Such a stray is left out, but wouldn't be noticed in a complex with a ligand, which nearly always has only one. In 189 reactions with no outer waters, ωB97M-V/def2-QZVPPD was 2.9 kJ/mol from the main method on average (4.2% of their free energies' mean size). In 189 reactions with no outer waters, ωB97M-V by Psi4 was 0.9 kJ/mol from the main method on average (1.3% of their free energies' mean size).", "runs": "The runs below include those on rival forms, whose warnings needn't apply to the forms that are used."}, "results": [{"model": "with 12 outer waters", "equation": "[Pb(C₆H₄O₂)(H₂O)₂] ⇌ [Pb(C₆H₄O₂)(OH)]⁻ + H₂O + H⁺", "known_error": "Against 183 pKa values of complexes and oxoacids that were measured, or follow from measured constants, ωB97M-V's values with 12 outer waters were 1.6 powers of ten off on average (26% of their mean size), with a mean error of −0.3. The other methods' average misses were: PBE0-D3(BJ) 2.2, r²SCAN-D4 2.6, CCSD(T) 2.1 (on 81). Between like-charged cases that differ only in the ion or the ligand, the 1548 changes were off by 55% of their measured mean size, and 90% of the 1221 of a power of ten or more had the right sign. Within one oxidation state, the 563 changes were off by 80% of their measured mean size, and 85% of the 362 of a power of ten or more had the right sign. The check of ωB97M-V, whose marks were 2 powers of ten, 50% and 85%, was missed. For the 50 with this case's charges, the mean error was −1.0, with a standard deviation of 2.2. For the 4 with this ion, the mean error was −1.1. Too few have this ligand to give an error for those.", "scatter": "Independent searches of one solute's outer waters scatter by about 6 kJ/mol, which here is a standard deviation of about 1.4 in the value.", "pKa": {"ωB97M-V": 10.4, "PBE0-D3(BJ)": 9.0, "r²SCAN-D4": 8.4, "CCSD(T)": 10.6}, "agreement": "The 4 methods agree in sign, and span 2.2, or 21% of ωB97M-V's value. They share the structures and the model of the water, whose errors aren't in that spread."}, {"model": "with no outer waters", "equation": "[Pb(C₆H₄O₂)(H₂O)₂] ⇌ [Pb(C₆H₄O₂)(OH)]⁻ + H₂O + H⁺", "known_error": "Against 184 pKa values of complexes and oxoacids that were measured, or follow from measured constants, ωB97M-V's values with no outer waters were 3.7 powers of ten off on average (61% of their mean size), with a mean error of −1.6. The other methods' average misses were: PBE0-D3(BJ) 3.7, r²SCAN-D4 3.6, LC-ωPBE-D3(BJ) 3.8, CCSD(T) 4.3 (on 98). Between like-charged cases that differ only in the ion or the ligand, the 1583 changes were off by 91% of their measured mean size, and 87% of the 1256 of a power of ten or more had the right sign. Within one oxidation state, the 564 changes were off by 118% of their measured mean size, and 85% of the 363 of a power of ten or more had the right sign. The check of ωB97M-V, whose marks were 2 powers of ten, 50% and 85%, was missed. For the 51 with this case's charges, the mean error was −1.4, with a standard deviation of 3.9. For the 4 with this ion, the mean error was −1.7. Too few have this ligand to give an error for those.", "pKa": {"ωB97M-V": 9.9, "PBE0-D3(BJ)": 12.2, "r²SCAN-D4": 10.9, "LC-ωPBE-D3(BJ)": 12.3, "CCSD(T)": 11.7}, "agreement": "The 5 methods agree in sign, and span 2.4, or 24% of ωB97M-V's value. They share the structures and the model of the water, whose errors aren't in that spread.", "in_another_continuum": {"ωB97M-V in C-PCM": 9.7}}], "free_energy's_parts_kJ_per_mol": {"ωB97M-V energy in a vacuum": 1404.9, "ωB97M-V SMD solvation": -164.0, "the protons' cited hydration": -1112.5, "B3LYP-D4 nuclear motion, with spin and symmetry": -72.0, "total with no outer waters": 56.4, "ωB97M-V change to the model with outer waters": 3.2, "total with 12 outer waters": 59.6}, "species": [{"species": "[Pb(C₆H₄O₂)(H₂O)₂]", "spin": "singlet", "coordination_number": 4, "shape": "distorted seesaw", "opposite_each_other": ["H₂O and H₂O"], "bonds_to_the_centre": [{"donor": "phenolic O of C₆H₄O₂", "B3LYP-D4_lengths_Å": [2.268, 2.272], "ωB97M-V_bond_orders": [0.48, 0.48]}, {"donor": "H₂O", "B3LYP-D4_lengths_Å": [2.704, 2.705], "ωB97M-V_bond_orders": [0.17, 0.17]}], "ωB97M-V_charges_e": {"Pb": 1.24, "C₆H₄O₂": -1.42, "H₂O, on average": 0.09}, "most_positive_proton": {"on": "O", "ωB97M-V_charge_e": 0.421, "B3LYP-D4_bond_length_Å": 0.971}, "ωB97M-V_levels_eV": {"highest filled": -7.293, "lowest empty": 0.777}, "ωB97M-V_dipole_D": 9.63, "ωB97M-V_SMD_solvation_energy_kJ_per_mol": -140.0, "CCSD_T1_diagnostic": 0.0148, "B3LYP-D4_zero_point_energy_kJ_per_mol": 346.2, "symmetry_number": 2, "searched": {"relaxations by the learned potential": 528, "constitutions ranked by DFT": 62, "forms that DFT began to relax": 16}, "other_forms": [{"form": "[Pb(C₆H₄O₂)(H₂O)]", "spin": "singlet", "shape": "trigonal pyramidal", "donors": {"phenolic O of C₆H₄O₂": 2, "H₂O": 1}, "free_energy_above_it_with_no_outer_waters_kJ_per_mol": {"ωB97M-V": -5.6, "PBE0-D3(BJ)": -6.9, "r²SCAN-D4": -3.7, "LC-ωPBE-D3(BJ)": -7.6}}, {"form": "[Pb(C₆H₄O₂)]", "spin": "singlet", "shape": "bent", "donors": {"phenolic O of C₆H₄O₂": 2}, "free_energy_above_it_with_no_outer_waters_kJ_per_mol": {"ωB97M-V": -0.7, "PBE0-D3(BJ)": -3.4, "r²SCAN-D4": 4.7, "LC-ωPBE-D3(BJ)": -4.1}}], "B3LYP-D4_harmonic_wavenumbers_cm⁻¹": "26 49 57 70 79 91 108 136 163 190 201 222 308 312 320 352 376 475 479 519 579 601 613 751 753 792 863 869 937 978 1047 1108 1142 1219 1277 1282 1344 1466 1505 1571 1574 1606 1618 3159 3165 3174 3186 3753 3755 3831 3833", "B3LYP-D4_atoms_Å": "Pb 0.000 0.000 0.000; O -1.129 1.840 0.709; C -0.347 2.730 1.341; C -0.860 3.935 1.848; C -0.035 4.859 2.507; C 1.326 4.584 2.667; C 1.859 3.386 2.167; C 1.050 2.449 1.505; O 1.552 1.299 1.023; H -1.927 4.139 1.715; H -0.462 5.790 2.891; H 1.979 5.296 3.179; H 2.923 3.160 2.286; O 0.667 1.644 -2.042; O -0.353 -0.774 2.566; H 0.816 2.518 -1.647; H -0.273 0.031 3.104; H -1.262 -1.079 2.720; H -0.088 1.773 -2.639", "forms_compared_with_outer_waters": {"about": "Each is from its own search, and as DFT left it. Their free energies are by ωB97M-V and the learned potential's vibrations, and are unsure by about 10 kJ/mol. ", "forms": [{"form": "[Pb(C₆H₄O₂)(H₂O)₂]", "spin": "singlet", "shape": "seesaw", "donors": {"phenolic O of C₆H₄O₂": 2, "H₂O": 2}, "free_energy_kJ_per_mol": 0}, {"form": "[Pb(C₆H₄O₂)(H₂O)]", "spin": "singlet", "shape": "trigonal pyramidal", "donors": {"phenolic O of C₆H₄O₂": 2, "H₂O": 1}, "free_energy_kJ_per_mol": 6}, {"form": "[Pb(C₆H₄O₂)(H₂O)₃]", "spin": "singlet", "shape": "square pyramidal", "donors": {"phenolic O of C₆H₄O₂": 2, "H₂O": 3}, "free_energy_kJ_per_mol": 8}]}, "its_clusters_with_outer_waters": [{"hydrogen_bonds_given_to_the_outer_waters": 4, "hydrogen_bonds_taken_from_them": 5, "ωB97M-V_charge_on_them_e": -0.08, "B3LYP-D4_bonds_to_the_centre_Å": {"phenolic O of C₆H₄O₂": [2.291, 2.312], "H₂O": [2.646, 2.665]}, "ωB97M-V_chemical_potential_less_that_with_no_outer_waters_kJ_per_mol": -16.0}], "the_first_cluster's_B3LYP-D4_atoms_Å": "Pb 0.000 0.000 0.000; O -0.454 2.192 0.487; C 0.517 2.837 1.147; C 0.397 4.186 1.518; C 1.426 4.840 2.212; C 2.592 4.149 2.549; C 2.726 2.797 2.195; C 1.705 2.130 1.507; O 1.811 0.825 1.176; H -0.519 4.719 1.248; H 1.309 5.892 2.485; H 3.399 4.651 3.087; H 3.628 2.239 2.458; O 1.295 1.076 -2.065; O -1.052 -0.286 2.411; H 1.975 1.738 -1.794; H -0.843 0.480 3.007; H -0.596 -1.072 2.804; H 0.651 1.553 -2.650; O -3.564 -0.433 1.373; H -2.679 -0.375 1.813; H -4.130 0.185 1.859; O 5.074 -1.304 2.035; H 5.207 -2.224 1.760; H 4.803 -0.825 1.211; O 0.411 -2.361 3.428; H 0.449 -3.114 2.820; H 1.279 -1.893 3.320; O -0.457 1.804 4.074; H -0.205 2.534 3.485; H 0.391 1.517 4.496; O -3.392 0.292 -1.265; H -2.776 -0.335 -1.674; H -3.436 0.022 -0.313; O -0.548 2.446 -3.517; H -1.011 1.920 -4.186; H -1.218 2.601 -2.795; O 4.092 0.181 -0.065; H 3.779 -0.377 -0.814; H 3.254 0.402 0.427; O 1.888 0.908 5.193; H 1.711 0.378 5.985; H 2.221 0.263 4.519; O 3.420 2.667 -1.238; H 3.114 3.150 -0.453; H 3.839 1.859 -0.864; O 2.907 -1.141 -2.236; H 2.250 -0.407 -2.297; H 2.393 -1.912 -1.953; O -2.222 2.808 -1.423; H -2.698 1.945 -1.386; H -1.557 2.726 -0.689; O 2.579 -0.768 3.157; H 2.283 -0.171 2.414; H 3.486 -1.048 2.893"}, {"species": "[Pb(C₆H₄O₂)(OH)]⁻", "spin": "singlet", "coordination_number": 3, "shape": "distorted trigonal pyramidal", "bonds_to_the_centre": [{"donor": "phenolic O of C₆H₄O₂", "B3LYP-D4_lengths_Å": [2.306, 2.306], "ωB97M-V_bond_orders": [0.44, 0.44]}, {"donor": "OH", "B3LYP-D4_lengths_Å": [2.273], "ωB97M-V_bond_orders": [0.54]}], "ωB97M-V_charges_e": {"Pb": 1.16, "C₆H₄O₂": -1.47, "OH": -0.69}, "most_positive_proton": {"on": "O", "ωB97M-V_charge_e": 0.357, "B3LYP-D4_bond_length_Å": 0.97}, "ωB97M-V_levels_eV": {"highest filled": -7.113, "lowest empty": 0.999}, "ωB97M-V_dipole_D": 8.14, "ωB97M-V_SMD_solvation_energy_kJ_per_mol": -273.2, "CCSD_T1_diagnostic": 0.0165, "B3LYP-D4_zero_point_energy_kJ_per_mol": 254.2, "symmetry_number": 1, "searched": {"relaxations by the learned potential": 176, "constitutions ranked by DFT": 25, "forms that DFT began to relax": 9}, "B3LYP-D4_harmonic_wavenumbers_cm⁻¹": "48 77 129 165 182 183 214 309 346 464 476 514 581 597 609 621 752 755 790 862 869 933 974 1046 1106 1141 1221 1276 1281 1344 1464 1506 1604 1613 3155 3160 3170 3183 3782", "B3LYP-D4_atoms_Å": "Pb 0.000 0.000 0.000; O 0.038 -2.304 -0.093; C 0.782 -2.788 -1.098; C 0.824 -4.161 -1.393; C 1.608 -4.661 -2.445; C 2.366 -3.783 -3.223; C 2.337 -2.406 -2.946; C 1.562 -1.885 -1.898; O 1.533 -0.572 -1.625; H 0.226 -4.840 -0.777; H 1.620 -5.736 -2.649; H 2.980 -4.158 -4.046; H 2.926 -1.708 -3.550; O -1.666 0.058 -1.545; H -1.520 -0.660 -2.180", "forms_compared_with_outer_waters": {"about": "Each is from its own search, and as DFT left it. Their free energies are by ωB97M-V and the learned potential's vibrations, and are unsure by about 10 kJ/mol. ", "forms": [{"form": "[Pb(C₆H₄O₂)(OH)]⁻", "spin": "singlet", "shape": "trigonal pyramidal", "donors": {"phenolic O of C₆H₄O₂": 2, "OH": 1}, "free_energy_kJ_per_mol": 0}, {"form": "[Pb(C₆H₄O₂)(OH)(H₂O)]⁻", "spin": "singlet", "shape": "seesaw", "donors": {"phenolic O of C₆H₄O₂": 2, "OH": 1, "H₂O": 1}, "free_energy_kJ_per_mol": 28}]}, "its_clusters_with_outer_waters": [{"hydrogen_bonds_given_to_the_outer_waters": 1, "hydrogen_bonds_taken_from_them": 6, "ωB97M-V_charge_on_them_e": -0.5, "B3LYP-D4_bonds_to_the_centre_Å": {"phenolic O of C₆H₄O₂": [2.333, 2.339], "OH": [2.294]}, "ωB97M-V_chemical_potential_less_that_with_no_outer_waters_kJ_per_mol": -28.9}], "the_first_cluster's_B3LYP-D4_atoms_Å": "Pb 0.000 0.000 0.000; O -0.356 -2.276 -0.402; C 0.691 -2.896 -0.984; C 0.586 -4.197 -1.495; C 1.692 -4.839 -2.073; C 2.922 -4.180 -2.139; C 3.045 -2.876 -1.634; C 1.945 -2.217 -1.064; O 2.043 -0.969 -0.576; H -0.379 -4.706 -1.427; H 1.586 -5.854 -2.464; H 3.791 -4.673 -2.582; H 4.000 -2.348 -1.681; O -0.344 0.467 -2.219; H -0.348 -0.351 -2.752; O 3.305 -0.351 1.733; H 3.452 0.599 1.523; H 2.906 -0.696 0.894; O 2.674 -4.108 1.620; H 2.838 -3.798 0.715; H 1.780 -3.747 1.837; O -2.433 -2.504 -2.127; H -3.054 -1.754 -1.977; H -1.746 -2.424 -1.415; O -2.628 1.706 -2.492; H -1.732 1.237 -2.432; H -2.740 1.931 -3.427; O -4.197 -0.387 -1.767; H -3.670 0.416 -2.020; H -4.426 -0.256 -0.835; O 0.167 -3.039 2.222; H -0.130 -2.781 1.319; H 0.460 -2.192 2.635; O 3.464 1.014 -1.700; H 2.984 0.220 -1.343; H 2.834 1.394 -2.355; O -0.460 -2.002 -3.954; H -1.256 -2.179 -3.388; H 0.239 -2.534 -3.540; O 3.607 2.261 0.717; H 3.532 1.901 -0.206; H 2.803 2.786 0.849; O 1.485 1.813 -3.482; H 1.210 2.739 -3.559; H 0.752 1.349 -2.952; O 0.700 0.033 -5.567; H 1.017 0.704 -4.925; H 0.257 -0.641 -5.010; O 1.152 -0.697 3.354; H 0.547 0.038 3.175; H 1.947 -0.516 2.785"}], "run_times": ["a search by a learned potential (OrbMol-v2, with a cheap continuum), with single points by B3LYP-D4 in C-PCM water in PySCF, 2 runs (3 to 25 atoms): 18 to 581 s each on 8 vCPUs (AMD EPYC).", "relaxation of the likeliest forms by B3LYP-D4 in C-PCM water, in PySCF, 4 runs (22 to 28 atoms): 415 to 1,101 s each on 8 vCPUs (AMD EPYC, Intel Xeon).", "a search by a learned potential (OrbMol-v2, with a cheap continuum), with single points and forces by B3LYP-D4 in C-PCM water in PySCF, 3 runs (25 to 31 atoms): 688 to 1,253 s each on 8 vCPUs (AMD EPYC, Intel Xeon).", "relaxation of the likeliest forms by B3LYP-D4 in C-PCM water, in PySCF (3 atoms): 17 s on 4 vCPUs (AMD EPYC).", "vibrations by B3LYP-D4 in C-PCM water, in PySCF (3 atoms): 5 s on 4 vCPUs (AMD EPYC).", "def2-TZVPD single points in PySCF, in four functionals in SMD water, and in ωB97M-V also in C-PCM and a vacuum, 11 runs (3 to 19 atoms): 11 to 644 s each on 4 vCPUs (AMD EPYC, Intel Xeon).", "vibrations by B3LYP-D4 in C-PCM water, in PySCF, 4 runs (13 to 19 atoms): 124 to 351 s each on 16 vCPUs (AMD EPYC, Intel Xeon).", "a search for forms with more bound waters by a learned potential (OrbMol-v2, with a cheap continuum), with single points by B3LYP-D4 in C-PCM water in PySCF, 2 runs (21 to 25 atoms): 130 to 185 s each on 8 vCPUs (AMD EPYC).", "a search of outer waters by a learned potential (OrbMol-v2, with a cheap continuum), 5 runs (51 to 61 atoms): 579 to 1,383 s each on 32 vCPUs (AMD EPYC, Intel Xeon).", "relaxation with outer waters by B3LYP-D4 in C-PCM water, in PySCF, 5 runs (51 to 61 atoms): 871 to 2,040 s each on 16 vCPUs (AMD EPYC, Intel Xeon).", "def2-TZVPD single points in PySCF, in three functionals in SMD water, 5 runs (51 to 61 atoms): 700 to 1,409 s each on 32 vCPUs (AMD EPYC, Intel Xeon).", "vibrations with outer waters by B3LYP-D4 in C-PCM water, in PySCF, 4 runs (51 to 55 atoms): 1,517 to 2,426 s each on 32 vCPUs (AMD EPYC)."]}